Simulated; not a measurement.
{"capacitor": "A film of wurtzite GaN (0001), 8 cation planes thick, at the polar bulk's lattice, between CoAl(110) electrodes", "model": "It's a periodic stack at 0 K, which starts as one domain with abrupt, coherent interfaces, though the search may move their outermost anions. One slab of the electrode joins the film's top to the next image's bottom, which shorts the capacitor. The cell's area is 43.8 Å², each plane has 5 of the film's cations, and the electrodes are strained onto it. Unless a change is named, the film starts stoichiometric, in whole bilayers. Polarisation is counted from the flat, layered form's, so it points to the metal-polar face.", "method": "Plane-wave PAW DFT in VASP 6.6.1 at 520 eV, with 4 irreducible k-points, Gaussian smearing of 0.15 eV and no spin. For each face the learned potential PET-MAD proposed structures, from a basin-hopping search of the registry and the outermost atoms' places, at one orientation of the electrode. Where it found several low ones, they were ranked by three DFT steps each, in a film of 6 cation planes whose middle was held as in the bulk. The whole stack's atoms and its third cell vector were then relaxed in r²SCAN+rVV10, with PET-MAD proposing the steps. Every other method is a single point on that structure. A barrier is the distance from the Fermi level to the film's band edge, extrapolated to its outermost cations along the straight line of the electrostatic potential at its middle's atoms, whose slope is the field. In a polar (001) fluorite that line is fitted with a tail from each face, which falls to 31% a plane, so its field is the one that the middle would have without the faces' distortions. r²SCAN+rVV10's edges are those of a crystal that repeats the film's middle, on a Γ-centred mesh and without spin–orbit coupling. Each other method's edges are those, moved by its difference from r²SCAN+rVV10 in the bulk. r²SCAN+rVV10, PBEsol, LDA and RPBE, whose gaps are too small, are each self-consistent in the whole stack. The values with HSE06's edges keep r²SCAN+rVV10's potential and Fermi level in the stack. The polarisation is the Berry phase of the crystal that repeats the middle, and the displacement field adds the electrons' response to the film's field, by PBEsol's optical permittivity. A layer's offset is null where it lacks a fifth or more of the bulk's anions. A contact is a pair within 1.2 times the sum of its covalent radii, and isn't a bond where anions lie between two metals.", "known_errors": "These ideal interfaces miss our marks against measured ones, which are rough, oxidised and full of defects. Our 52 barriers with HSE06's edges are a mean of 0.6 eV (28%) off, counting three that we couldn't calculate as wholly wrong, and their changes between electrodes 0.47 eV (94%), with 71% of signs right. In GaN the Fermi level always came out too near the valence band, by up to 1.2 eV. In our own tests, HSE06 in the whole stack differed from its edges alone by a mean of 0.15 eV, and by up to 0.7 (25%). An electrode twice as thick moved two stacks' barriers by up to 0.07 eV (3%), and Quantum ESPRESSO matched VASP's PBEsol barriers to a mean of 0.01 eV (under 1%). The barriers' changes on switching also miss our mark. Eight are a mean of 0.7 eV (130%) from measured ones, which is worse than guessing no change. SrRuO₃'s screening length on BaTiO₃ is 2.1 and 3.4 times two measured ones. An electrode twice as thick moved two stacks' changes by 0.05 eV (14 and 10%). Faces of nearly the same energy can have very different barriers, and the search can miss a lower one. Between HfO₂, Hf₀.₅Zr₀.₅O₂ and ZrO₂ on one electrode, beyond the usual shift between those films, 30% of the barriers differed by over 0.25 eV (14% of their mean), and the worst by 2.5 eV, which can reverse the change on switching. So such a difference may come from the face that was found, and not from the film or electrode.", "numerical_checks": "The relaxation took 7 DFT points, and left a largest force of 0.029 eV/Å. A single point with spin ended with moments of up to 0.92 µB, on Co, and an energy 0.186 eV a cell lower. A finer k-mesh moves PBEsol's barriers by up to 0.015 eV (0.8% of its gap), and the voltage across the film from 0.751 to 0.739 V (by 2%). Spin moves r²SCAN+rVV10's barriers by up to 0.151 eV (6.5% of its gap), and the voltage across the film from 0.854 to 1.017 V (by 19%).", "the_film's_bulk": {"lattice": "stress-free", "atoms_in_its_cell": 4, "that_cell's_r²SCAN+rVV10_edges_A": [3.181, 3.181, 5.181], "angles_deg": [90.0, 90.0, 120.0], "gaps_eV": {"r²SCAN+rVV10": 2.32, "PBEsol": 1.91, "LDA": 1.96, "RPBE": 2.01, "TASK": 3.0, "HSE06": 3.25}, "the_polar_phase's_r²SCAN+rVV10_polarisation_across_the_film_uC_per_cm2": 133.9, "its_PBEsol_optical_permittivity": 5.9}, "the_electrodes": {"crystal": "CsCl-type CoAl", "face": "CoAl(110)", "r²SCAN+rVV10_bulk_a_b_c_A": [2.817, 2.817, 2.817], "principal_strains_to_fit_the_film_percent": [-0.2, -2.2], "atomic_planes": 5, "atoms_in_its_first_plane": {"Al": 4, "Co": 4}}, "on_switching": {"about": "The downward state is the upward one inverted. Each polarity has its own lowest interfaces, so these include any change in their bonding or registry, which a real electrode may not follow. The effective screening length is ε₀ times the barrier's change over the displacement field's, and is negative where that bonding outweighs the imperfect screening.", "either_electrode": {"electron_barrier_with_the_polarisation_pointing_away_less_towards_it_eV": {"r²SCAN+rVV10": -0.85, "PBEsol": -0.75, "LDA": -0.74, "RPBE": -0.78, "the_methods_agree_in_sign": "yes", "PBEsol_on_a_finer_k-mesh": -0.74, "r²SCAN+rVV10_with_spin": -1.02}, "r²SCAN+rVV10_effective_screening_length_A": -0.027}}, "polarised_upwards": {"outcome": "It stays polar, with 101% of the bulk's polarisation across its middle.", "between_the_outermost_cation_planes_A": 18.19, "barriers_at_the_bottom_and_top_eV": {"HSE06's edges on r²SCAN+rVV10's line-up": {"for_electrons": [0.97, 1.82], "for_holes": [2.27, 1.42]}, "r²SCAN+rVV10": {"for_electrons": [0.59, 1.45], "for_holes": [1.71, 0.86]}, "PBEsol": {"for_electrons": [0.38, 1.13], "for_holes": [1.52, 0.76]}, "LDA": {"for_electrons": [0.43, 1.17], "for_holes": [1.52, 0.78]}, "RPBE": {"for_electrons": [0.43, 1.21], "for_holes": [1.57, 0.79]}, "PBEsol_on_a_finer_k-mesh": {"for_electrons": [0.4, 1.14], "for_holes": [1.5, 0.76]}, "r²SCAN+rVV10_with_spin": {"for_electrons": [0.44, 1.46], "for_holes": [1.86, 0.84]}}, "upward_field_in_the_film_MV_per_cm": {"r²SCAN+rVV10": 4.7, "PBEsol": 4.1, "LDA": 4.1, "RPBE": 4.3}, "r²SCAN+rVV10_in_the_middle": {"upward_polarisation_of_its_structure_at_no_field_uC_per_cm2": 135.9, "upward_displacement_field_uC_per_cm2": 138.3, "strain_across_the_film_percent": 0.0}, "r²SCAN+rVV10_cation_planes_from_the_bottom": {"height_A": [0.0, 2.59, 5.18, 7.77, 10.36, 12.95, 15.54, 18.19], "cations'_offset_above_their_layer's_anions_A": [0.67, 0.65, 0.65, 0.65, 0.65, 0.65, 0.65, 0.7], "that_offset_in_the_bulk_A": [0.64, 0.64, 0.64, 0.64, 0.64, 0.64, 0.64, 0.64], "states_at_the_Fermi_level_per_eV_and_cation": [0.029, 0.0027, 0.0004, 9e-05, 0.00022, 0.0016, 0.013, 0.057], "cations'_mean_Bader_charge_e": [1.58, 1.62, 1.62, 1.62, 1.62, 1.62, 1.61, 1.22]}, "r²SCAN+rVV10_interfaces": {"bottom": {"outermost_cations_to_the_electrode's_first_plane_A": 2.58, "that_plane's_buckling_A": 0.31, "outermost_non-metals'_heights_beyond_those_cations_A": {"N": [0.57, 0.58, 0.65, 0.77, 0.77]}, "contacts_from_the_film_to_the_electrode": [{"pair": "N–Al", "per_nm2": 9.1, "shortest_and_mean_A": [1.94, 2.02]}, {"pair": "N–Co", "per_nm2": 6.8, "shortest_and_mean_A": [2.08, 2.17]}, {"pair": "Ga–Co", "per_nm2": 6.8, "shortest_and_mean_A": [2.7, 2.71]}], "Bader_charge_of_the_electrode's_nearer_half_e_per_nm2": 5.87, "outermost_non-metals'_mean_Bader_charges_e": {"N": -1.68}, "search": "PET-MAD relaxed 192 structures, and DFT tried 2. In J/m² over the chosen one they had 0.02, 0.00 in r²SCAN+rVV10, roughly, and -0.00, 0.00 on PET-MAD."}, "top": {"outermost_cations_to_the_electrode's_first_plane_A": 2.37, "that_plane's_buckling_A": 0.14, "outermost_non-metals'_heights_beyond_those_cations_A": {"N": [-0.75, -0.72, -0.69, -0.68, -0.68]}, "contacts_from_the_film_to_the_electrode": [{"pair": "Ga–Co", "per_nm2": 11.4, "shortest_and_mean_A": [2.39, 2.61]}, {"pair": "Ga–Al", "per_nm2": 11.4, "shortest_and_mean_A": [2.82, 2.85]}], "Bader_charge_of_the_electrode's_nearer_half_e_per_nm2": -0.66, "outermost_non-metals'_mean_Bader_charges_e": {"N": -1.58}, "search": "PET-MAD relaxed 192 structures, and DFT tried 2. In J/m² over the chosen one they had 0.04, 0.00 in r²SCAN+rVV10, roughly, and -0.36, 0.00 on PET-MAD."}}, "r²SCAN+rVV10_structure": {"formula": "N40Ga40Al20Co20", "cell_A": [[0.0, 5.51, 0.0], [-7.953, 2.755, 0.0], [3.347, -1.819, 31.14]], "only_these_atoms_are_printed": "those from 0.7 Å inside the outermost cations' planes to 3.7 Å outside", "atoms_x_y_z_A": "Co -6.38 5.62 -2.77; Co -2.38 5.78 -2.64; Co -2.42 3.03 -2.64; Co -6.37 3.13 -2.61; Al -4.32 4.32 -2.53; Al -0.48 1.56 -2.53; Al -4.46 7.04 -2.46; Al -0.33 4.29 -2.46; N -1.51 1.10 -0.77; N -3.25 3.85 -0.77; N -6.36 3.85 -0.65; N -0.02 3.90 -0.58; N -4.74 6.66 -0.57; Ga -3.14 5.70 -0.06; Ga -1.63 2.95 -0.05; Ga -6.36 5.71 -0.03; Ga -4.80 2.96 0.07; Ga -7.92 2.96 0.07; N -0.04 0.19 17.50; N -4.78 2.96 17.51; N -1.57 2.95 17.51; Ga -4.75 6.62 18.10; Ga -1.65 1.11 18.14; Ga -7.90 6.62 18.20; Ga -6.41 3.86 18.23; Ga -3.17 3.87 18.27; Co -3.03 1.13 20.51; Al -1.05 2.53 20.52; Al -5.01 2.54 20.52; Al -1.05 5.24 20.54; Al -5.01 5.22 20.56; Co -7.01 6.64 20.56; Co -7.01 3.89 20.60; Co -3.03 3.89 20.65"}}, "notes_on_the_results": {"doubts": ["In this stack, spin moves r²SCAN+rVV10's barriers by up to 0.151 eV (6.5% of its gap), and the voltage across the film from 0.854 to 1.017 V (by 19%)."]}, "run_times": ["r²SCAN+rVV10 relaxation of the film's bulk crystal in VASP (4 atoms): 376 s on 32 vCPUs (AMD EPYC).", "r²SCAN+rVV10, PBEsol, LDA, RPBE, TASK band edges of the film's bulk crystal in VASP (4 atoms): 32 s on 32 vCPUs (AMD EPYC).", "HSE06 band edges of the film's bulk crystal in VASP (4 atoms): 191 s on 32 vCPUs (AMD EPYC).", "r²SCAN+rVV10 Berry phases and PBEsol optical permittivity of the film's bulk crystal in VASP (4 atoms): 230 s on 32 vCPUs (AMD EPYC).", "r²SCAN+rVV10 relaxation of an electrode's bulk crystal in VASP (2 atoms): 168 s on 16 vCPUs (AMD EPYC).", "search for an interface's structure with the learned potential PET-MAD, 2 runs (80 atoms): 305 to 315 s each on 32 vCPUs (AMD EPYC).", "first relaxation of a capacitor with the learned potential PET-MAD, 4 runs (100 to 120 atoms): 20 to 65 s each on 8 vCPUs (AMD EPYC).", "r²SCAN+rVV10 relaxation of a capacitor in VASP, with steps from PET-MAD, 4 runs (100 to 120 atoms): 2,166 to 3,774 s each on 32 vCPUs (AMD EPYC, Intel Xeon).", "r²SCAN+rVV10 single point of a capacitor in VASP, with Bader charges by critic2 (120 atoms): 1,316 s on 32 vCPUs (Intel Xeon).", "PBEsol, LDA, RPBE single points of a capacitor in VASP (120 atoms): 1,467 s on 32 vCPUs (AMD EPYC).", "PBEsol single point of a capacitor in VASP (120 atoms): 1,206 s on 32 vCPUs (Intel Xeon).", "r²SCAN+rVV10 single point of a capacitor with spin in VASP (120 atoms): 1,866 s on 32 vCPUs (AMD EPYC).", "single points of a capacitor in VASP, with no result: 1,724 s on 32 vCPUs (AMD EPYC).", "r²SCAN+rVV10 band edges and Berry phase of a crystal that repeats the film's middle in VASP (4 atoms): 53 s on 32 vCPUs (AMD EPYC)."]}